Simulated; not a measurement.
{"formula": "K2WO3S", "space_group": "C2/m", "property": "quasiparticle band gap", "method": {"name": "G₀W₀ from r²SCAN, without phonons or spin–orbit coupling, but for the values that name the coupling", "program": "dft", "known_error": "In our tests on 47 oxides of early transition metals, G₀W₀ from r²SCAN was nearly always too wide: by 0.3 eV on average against ten band gaps, and by 1.2 against 37 edges of absorption. With Ti, V or Cr that is probably partly because our basis is incomplete."}, "notes": ["For the gap with spin–orbit coupling, each band edge is moved as the coupling moves it in r²SCAN.", "Excitons absorb light below this gap: by some tens of meV in a covalent semiconductor, by up to several tenths of an eV in an oxide, and by 1 to 4 eV where molecular ions or separate groups, such as NO₂⁻ or VO₄³⁻, hold them.", "The DFT code gives the quasiparticle levels, and our own scripts extrapolate them in plane waves and k-points and interpolate them onto a denser mesh of k-points.", "Coordinates of k are in the reciprocal axes of the conventional cell."], "caution": "Some of these results are doubtful; see the notes after them.", "values": {"band_gap_eV": 6.12, "gap_type": "direct, or nearly so", "valence_top_at": "zone-boundary point k = (1, 0, 0)", "conduction_bottom_at": "zone-boundary point k = (1, 0, 0)", "least_direct_gap_eV": 6.12, "numerical_error_eV": 0.07, "quasiparticle_weight_at_valence_top": 0.79, "quasiparticle_weight_at_conduction_bottom": 0.82, "gap_between_the_same_states_in_r²SCAN_eV": 3.87, "gap_between_the_same_states_with_bare_exchange_eV": 11.8, "band_gap_with_spin_orbit_eV": 6.06, "least_direct_gap_with_spin_orbit_eV": 6.06}, "structure": {"cell": {"a": 12.967, "b": 6.164, "c": 7.638, "beta": 109.44}, "sites": [["K", "4i", 0.0091, 0, 0.2977], ["K", "4i", 0.328, 0, 0.7652], ["W", "4i", 0.3492, 0, 0.2888], ["O", "4i", 0.4494, 0, 0.1795], ["O", "8j", 0.1347, 0.2656, 0.5706], ["S", "4i", 0.1799, 0, 0.0797]], "relaxed_in": "r²SCAN", "starting_structure": "a calculated one from the Materials Cloud three-dimensional crystals database, as copied in the data set Massive Atomic Diversity"}, "ground_state": {"method": "r²SCAN", "program": "dft", "energy_above_hull_meV_per_atom": 0, "band_gap_eV": 3.87, "band_gap_with_spin_orbit_eV": 3.81, "magnetic_order": "none"}, "notes_on_the_results": {"notes": ["Other k-points, in another valley or along a flat band, lie so near an edge in energy that whether the gap is direct is too close to tell. Taken at face value, the valence band is 0.02 eV lower at the zone-boundary point k = (0, 0, 0.5) than at the zone-boundary point k = (1, 0, 0).", "On 27 k-points, with the screening and the empty bands cut off at 100 eV, G₀W₀'s gap is an unconverged 6.26 eV. Extrapolating the mesh, from 12 and 27 points, changes that by −0.01 eV. Extrapolating the basis, by runs with harder PAW files and cutoffs of up to 260 eV on a coarser mesh, and by a remainder that is fitted to higher cutoffs in small cells, changes it by −0.13 eV. An edge lies between the mesh's points, where the correction is interpolated. The numerical error is about ±0.07 eV, mostly from the basis."]}, "run_times": {"this_property": ["G₀W₀@r²SCAN quasiparticle energies with their ground state, 3 runs (14 atoms): from 16 s (4 k-points, 710 bands, 100 eV screening cutoff) to 80 s (12 k-points, 710 bands, 100 eV screening cutoff) on 4 vCPUs (Intel Xeon), summing to 2.5 min.", "G₀W₀@r²SCAN quasiparticle energies with their ground state, 2 runs (14 atoms): 20 s (3×3×3 k-mesh, 710 bands, 100 eV screening cutoff) and 35 s (4 k-points, 1,455 bands, 165 eV screening cutoff) on 16 vCPUs (Intel Xeon).", "G₀W₀@r²SCAN quasiparticle energies with their ground state (14 atoms, 4 k-points, 2,810 bands, 260 eV screening cutoff): 40 s on 60 vCPUs (Intel Xeon).", "r²SCAN single point with band energies (14 atoms, 36 k-points, bands at 12 k-points): 20 s on 4 vCPUs (Intel Xeon).", "r²SCAN+SOC single point with band energies (14 atoms, 36 k-points, with a search for the band edges over many further k-points): 12 s on 16 vCPUs (Intel Xeon).", "Together these used 69 vCPU-minutes."]}}